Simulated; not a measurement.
{"formula": "Ba2MgB6O12", "space_group": "R-3", "property": "point defect", "of": {"defect": "O vacancy", "site": ["O", "18f", 0.0534, 0.2153, 0.4113]}, "method": {"name": "DD-RSH-CAM supercell at one k-point, with the atoms held where r²SCAN left them after a search in PBEsol, and corrected for its size", "program": "VASP 6.6.1, with our DFT code for the band gap and the permittivities, and pydefect 0.10.1 for the correction", "known_error": "Seven anion vacancies' levels were 0.2 eV from measured ones on average."}, "notes": ["Only the nearest neighbours are listed, so longer bonds may be left out.", "The remaining notes are on the crystal's structure and ground state.", "The gap in r²SCAN is typically 20 to 30% too narrow, by our tests."], "caution": "Some of these results are doubtful; see the notes after them.", "values": {"host_band_gap_eV": 9.47, "stable_charges": [2, 0, -1, -2], "transition_levels": [{"charges": "+2/0", "above_valence_band_eV": 4.87, "below_conduction_band_eV": 4.6}, {"charges": "0/-1", "above_valence_band_eV": 7.65, "below_conduction_band_eV": 1.83}, {"charges": "-1/-2", "above_valence_band_eV": 8.4, "below_conduction_band_eV": 1.07}]}, "structure": {"cell": {"a": 7.079, "c": 16.611}, "sites": [["Ba", "6c", 0, 0, 0.2114], ["Mg", "3a", 0, 0, 0], ["B", "18f", 0.0563, 0.2245, 0.5885], ["O", "18f", 0.005, 0.7674, 0.0794], ["O", "18f", 0.0534, 0.2153, 0.4113]], "relaxed_in": "r²SCAN", "starting_structure": "a measured one from the Crystallography Open Database"}, "ground_state": {"method": "r²SCAN", "program": "our DFT code", "energy_above_hull_meV_per_atom": 0, "magnetic_order": "none"}, "notes_on_the_results": {"notes": ["Charges from +2 to −2 were calculated, in a supercell of 84 atoms whose images lie 9.9 Å apart. There, at one mean-value k-point, away from Γ, VASP relaxed 15 defect structures with PBEsol, and then, with r²SCAN, the best at each charge that the defect held. A relaxation stops, often at its first step in the second functional, once it is predicted to gain under 4 meV more in the first or 8 meV in the second, and that gain is counted. One that runs out of steps may have up to 50 meV left. The size correction (after Kumagai and Oba) uses a static permittivity of 6.5 to 7.8 by axis. Of two sites it is on the one that is lowest at a charge of +2, by 0.48 eV in PBEsol. Its other charges were started only there, and on another site its levels may differ.", "VASP then ran DD-RSH-CAM on five of the defect's structures and on the perfect cell, with the atoms held. Those are the states that were stable in r²SCAN or might become so, and the hybrid hasn't tested any other charge. The valence-band top is the perfect cell's highest level, moved by r²SCAN's step from its k-point to the true top, and the gap of 9.5 eV is DD-RSH-CAM's by our DFT code. DD-RSH-CAM's share of exact exchange falls from 100% at short range to 35% at long range, which is the inverse of the crystal's electronic permittivity, and is half way between at 0.3 Å.", "As the Fermi level rises through the gap, the defect's charge goes from +2 to 0, then −1, then −2. (+2/0) lies 4.87 eV above the valence-band top and 4.60 eV below the conduction-band bottom. It takes more than one electron at once (negative U), and there the charge +1 lies 1.39 eV higher. (0/−1) lies 7.65 eV above the valence-band top and 1.83 eV below the conduction-band bottom. (−1/−2) lies 8.40 eV above the valence-band top and 1.07 eV below the conduction-band bottom.", "Counting from the valence-band top, the study from r²SCAN's energies, in HSE06's gap of 7.2 eV, has (+2/0) at 3.05 eV; (0/−1) at 5.81 eV; (−1/−2) at 6.46 eV. That puts (+2/0) 4.15 eV, (0/−1) 1.38 eV and (−1/−2) 0.73 eV below HSE06's conduction-band bottom.", "At a charge of +2, one B atom nearby moves 1.2 Å away from the site, and then has 3 O at 1.31 to 1.49 Å, while one other B atom moves 1.2 Å away from the site. At a charge of 0, its 2 nearest B (at first 1.40 Å away) move about 0.25 Å inwards. At a charge of −1, with one unpaired electron and 71% of the atoms' spin on two B and two O, its 2 nearest B (at first 1.40 Å away) move about 0.3 Å inwards. At a charge of −2, its 2 nearest B (at first 1.40 Å away) move by 0.2 to 0.4 Å inwards.", "At a charge of −2, DD-RSH-CAM leaves a force of 1.0 eV/Å, net of any in the perfect cell, on an atom, so that state might gain up to some tenths of an eV by relaxing.", "In the study in r²SCAN, the last electron at a charge of −2 is bound hardly more deeply, if at all, than one that traps itself in the perfect crystal, which gains 1.02 eV with its self-interaction avoided. So it may belong or pass to the host, and that charge may not be stable. In our tests on nine oxides of Zn, Cd or main-group metals, DD-RSH-CAM's gap was always wider than the measured one, by 0.7 eV on average. So this gap may be too wide, and levels may lie nearer one edge or both than is given."]}, "run_times": {"this_property": ["Our DFT code, r²SCAN DFPT permittivity and Born charges with their ground state (21 atoms, 50 k-points, further k-points of its own for the field's response): 9 s on 16 vCPUs (AMD EPYC).", "Our DFT code, RPA@r²SCAN dielectric matrix at one q-point with its ground state (21 atoms, 4 k-points, 1,002 empty bands, 150 eV screening cutoff): 28 s on 16 vCPUs (Intel Xeon).", "Our DFT code, DD-RSH-CAM single point (21 atoms, 3×3×3 k-mesh): 28 s on 16 vCPUs (Intel Xeon).", "Our DFT code, DD-RSH-CAM's screened stand-in single point with band energies (21 atoms, 3×3×3 k-mesh, bands at 2 k-points): 33 s on 16 vCPUs (AMD EPYC).", "Our DFT code, r²SCAN single point (21 atoms, 50 k-points): 8 s on 4 vCPUs (AMD EPYC).", "Our DFT code, HSE06 single point with band energies (21 atoms, 3×3×3 k-mesh, bands at 2 k-points): 46 s on 16 vCPUs (AMD EPYC).", "Our DFT code, r²SCAN single point with band energies (21 atoms, 80 k-points, bands at 4 k-points): 15 s on 4 vCPUs (AMD EPYC).", "Our DFT code, r²SCAN DFPT Γ-point phonons, permittivity and Born charges with their ground state (21 atoms, 50 k-points, further k-points of its own for the field's response): 28 s on 16 vCPUs (AMD EPYC).", "pydefect, finite-size charge corrections, 19 runs: 2 to 3 s each on 4 vCPUs, summing to 42 s.", "Its runs, timed or not, include those on the perfect crystal, and the semilocal search for the defect's structures."]}}